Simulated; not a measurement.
{"formula": "YMoSi", "space_group": "Pnma", "property": "optical response and colour of a metal", "method": {"name": "r²SCAN", "program": "dft", "known_error": "In our tests on 21 metals, its reflectance near 633 nm missed the measured one by 4 percentage points in the median, but by 19 to 28 in copper, TiN and AuAl₂, and in an earlier test by 38 in VN."}, "notes": ["The spectrum is that of independent particles, without local fields or spin–orbit coupling. The free electrons' damping isn't calculated, but taken as 0.1 eV. The transitions between bands are smeared by 0.1 eV, and their lifetimes, which would smooth peaks and dips, are left out.", "A reflectance is a flat surface's at normal incidence, and the colour is that of its mirror reflection in daylight. They and ε are means over polarisations. The film is free-standing and has that mean ε, and the sunlight is AM1.5G. The sphere is far smaller than the wavelength, and a value for a range is a mean over photon energy.", "The lowest plasmon is taken as the first energy at which ε₁ rises through zero with an ε₂ under 2, or under 5 if that zero is sharp. The strongest peak of energy loss can lie far higher. Over 8 eV ε₁ often grazes zero, so the plasmon can be many eV wide, and another zero could have counted. Its energy hasn't been tested against measurement."], "values": {"unscreened_plasma_energy_of_free_electrons_eV": 2.76, "least_unscreened_plasma_energy_over_polarisations_eV": 2.23, "polarisation_of_plasmon_and_onset": "along b", "lowest_plasmon_eV": 16.96, "interband_onset_eV": null, "reflectance_percent": {"450 nm": 52, "550 nm": 50, "633 nm": 51, "650 nm": 51}, "permittivity_at_633_nm": {"ε1": 6.7, "ε2": 22}, "interband_ε2": {"0.5 eV": 29, "0.75 eV": 28, "1 eV": 28, "1.25 eV": 23, "1.5 eV": 24, "2 eV": 22, "3 eV": 14, "5 eV": 7.9}, "colour_CIELAB": {"L*": 76, "a*": 1, "b*": -1, "C*": 1}, "sunlight_absorbed_by_an_opaque_piece_percent": 48, "daylight_through_a_10_nm_film_percent": 21, "width_of_hyperbolic_range_eV": 0.0, "absorption_of_a_small_sphere_in_water_um2_per_um3": {"400 to 700 nm": 13, "700 to 1350 nm": 4.5}, "mean_interband_ε2_from_800_to_2500_nm": 26}, "structure": {"cell": {"a": 7.281, "b": 3.718, "c": 8.49}, "sites": [["Y", "4c", 0.0428, 0.25, 0.1663], ["Mo", "4c", 0.1185, 0.25, 0.5521], ["Si", "4c", 0.2648, 0.25, 0.8665]], "relaxed_in": "r²SCAN", "starting_structure": "a calculated one from the Alexandria database"}, "ground_state": {"method": "r²SCAN", "program": "dft", "energy_above_hull_meV_per_atom": 45, "magnetic_order": "none"}, "notes_on_the_results": {"notes": ["The free electrons' plasma energy is 2.76 eV (2.2 along a, 3.3 along b and 2.6 along c). The plasmon is given for light polarised along b, where the crystal conducts best. That polarisation's ε₁ first rises through zero at 0.54 eV, but with an ε₂ of 26 that is too damped to count as a plasmon. The lowest zero that is sharp, or has little loss, is the plasmon at 16.96 eV.", "For light polarised along b, the ε₂ of the transitions between bands is already over 1 at 0.3 eV, the lowest energy that is looked at, so no onset is given. A clear window, in which it stays under 1 just above the plasmon, is looked for only where the plasmon lies under 5 eV.", "At 633 nm, depending on the polarisation, it reflects 52% along a, 52% along b and 50% along c, a contrast of 2 points.", "The absorption of a small sphere of it in water has no strong, clear peak between 0.5 and 5 eV, but rises to 59 μm² per μm³ by 5 eV. The sphere's plasmon needs ε₁ near −3.5 and a small ε₂.", "From 2.48 eV to 4.31 eV, ε₁ is negative for one polarisation and positive for another, and that is the widest of several such stretches. But to count as hyperbolic it has to be larger in size than ε₂ in both, and no such range is 0.05 eV wide. Within that stretch it comes nearest at 3.20 eV, where ε is 0.32 + 12i along a, −3.9 + 15i along b and 5.9 + 13i along c."]}, "run_times": {"this_property": ["r²SCAN single point with independent-particle optics (12 atoms, 270 k-points, 135-point k-mesh for the optics, 167 bands, k·p interpolation between the k-points): 1.8 min on 4 vCPUs (AMD EPYC)."]}}